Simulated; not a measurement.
{"formula": "ZrAuGe", "space_group": "Pnma", "property": "optical response and colour of a metal", "method": {"name": "r²SCAN", "program": "dft", "known_error": "In our tests on 21 metals, its reflectance near 633 nm missed the measured one by 4 percentage points in the median, but by 19 to 28 in copper, TiN and AuAl₂, and in an earlier test by 38 in VN."}, "notes": ["The spectrum is that of independent particles, without local fields or spin–orbit coupling. The free electrons' damping isn't calculated, but taken as 0.1 eV. The transitions between bands are smeared by 0.1 eV, and their lifetimes, which would smooth peaks and dips, are left out.", "A reflectance is a flat surface's at normal incidence, and the colour is that of its mirror reflection in daylight. They and ε are means over polarisations. The film is free-standing and has that mean ε, and the sunlight is AM1.5G. The sphere is far smaller than the wavelength, and a value for a range is a mean over photon energy.", "r²SCAN puts the filled d bands of Au too high, so any transitions from them begin too low, in a true metal by some tenths of an eV.", "The lowest plasmon is taken as the first energy at which ε₁ rises through zero with an ε₂ under 2, or under 5 if that zero is sharp. The strongest peak of energy loss can lie far higher. Over 8 eV ε₁ often grazes zero, so the plasmon can be many eV wide, and another zero could have counted. Its energy hasn't been tested against measurement."], "values": {"unscreened_plasma_energy_of_free_electrons_eV": 2.95, "least_unscreened_plasma_energy_over_polarisations_eV": 2.53, "polarisation_of_plasmon_and_onset": "along a", "lowest_plasmon_eV": 16.56, "interband_onset_eV": null, "reflectance_percent": {"450 nm": 50, "550 nm": 50, "633 nm": 51, "650 nm": 51}, "permittivity_at_633_nm": {"ε1": 8.5, "ε2": 22}, "interband_ε2": {"0.5 eV": 45, "0.75 eV": 33, "1 eV": 23, "1.25 eV": 21, "1.5 eV": 22, "2 eV": 22, "3 eV": 17, "5 eV": 10}, "colour_CIELAB": {"L*": 76, "a*": 1, "b*": 1, "C*": 1}, "sunlight_absorbed_by_an_opaque_piece_percent": 48, "daylight_through_a_10_nm_film_percent": 21, "width_of_hyperbolic_range_eV": 0.0, "absorption_of_a_small_sphere_in_water_um2_per_um3": {"400 to 700 nm": 12, "700 to 1350 nm": 4.7}, "mean_interband_ε2_from_800_to_2500_nm": 27}, "structure": {"cell": {"a": 6.724, "b": 4.133, "c": 7.862}, "sites": [["Zr", "4c", 0.0167, 0.25, 0.1873], ["Au", "4c", 0.1702, 0.25, 0.5767], ["Ge", "4c", 0.2669, 0.25, 0.8917]], "relaxed_in": "r²SCAN", "starting_structure": "a calculated one from the Alexandria database"}, "ground_state": {"method": "r²SCAN", "program": "dft", "energy_above_hull_meV_per_atom": 38, "magnetic_order": "none"}, "notes_on_the_results": {"notes": ["The free electrons' plasma energy is 2.95 eV (3.4 along a, 2.5 along b and 2.8 along c). The plasmon is given for light polarised along a, where the crystal conducts best. That polarisation's ε₁ first rises through zero at 0.91 eV, but with an ε₂ of 28 that is too damped to count as a plasmon. The lowest zero that is sharp, or has little loss, is the plasmon at 16.56 eV.", "For light polarised along a, the ε₂ of the transitions between bands is already over 1 at 0.3 eV, the lowest energy that is looked at, so no onset is given. A clear window, in which it stays under 1 just above the plasmon, is looked for only where the plasmon lies under 5 eV.", "At 633 nm, depending on the polarisation, it reflects 49% along a, 50% along b and 55% along c, a contrast of 6 points.", "The absorption of a small sphere of it in water has no strong, clear peak between 0.5 and 5 eV, but rises to 51 μm² per μm³ by 5 eV. The sphere's plasmon needs ε₁ near −3.5 and a small ε₂.", "From 3.27 eV to 3.90 eV, ε₁ is negative for one polarisation and positive for another, and that is the widest of several such stretches. But to count as hyperbolic it has to be larger in size than ε₂ in both, and no such range is 0.05 eV wide. Within that stretch it comes nearest at 3.45 eV, where ε is 2.6 + 16i along a, 1.3 + 15i along b and −2.7 + 17i along c."]}, "run_times": {"this_property": ["r²SCAN single point with independent-particle optics (12 atoms, 280 k-points, 140-point k-mesh for the optics, 176 bands, k·p interpolation between the k-points): 2.2 min on 4 vCPUs (Intel Xeon)."]}}